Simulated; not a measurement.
{"formula": "BaAlGe", "space_group": "P2_13", "property": "orbital make-up of the electronic states", "method": {"name": "r²SCAN, with Löwdin's projections of the states", "program": "our DFT code", "known_error": "In our tests on 61 crystals, our DFT code and VASP agreed within 0.05 eV on a centre and 1 point on a share nine times in ten, but another choice of orbitals often changes a share by 10 to 60% of itself, and typically moves a centre by 0.1 eV, or by 0.3 for an early metal's d and 0.7 for a metal's p."}, "notes": ["Our DFT code projects the states on free atoms' orbitals, made orthogonal by Löwdin's method, and our own script averages over energy, so counts and shares are approximate.", "A shell's centre is the mean energy of the middle 80% of its filled states, over all its element's atoms, and its marks are the means around their 10% and 90% points. Its count includes its share of the bonds, so a formally empty shell has one too.", "Energies are from the Fermi level, and states are counted down to −17 eV. A shell may have gaps between its marks, so its centre is a mean and needn't be a level. Weight in a distant band can pull a mark far out, and the centre too.", "Densities of states are of both spins, and are converged to about 5%, except beside narrow peaks and in dips. Those at the Fermi level are averaged over about 0.1 eV, so beside a steep edge they take in its tail.", "The rest of the states lies in shells that aren't named, such as most elements' outer s, or in no orbital, as between the atoms. Most metals' empty p shells aren't projected on, so their neighbours' counts and shares take in part of that weight.", "The empty d shell of Ba is projected on for the shares, and not for the counts.", "The d shell of Ba is wide enough to take in part of the neighbours' states, so its weight at the Fermi level can be too high.", "These states are calculated without spin–orbit coupling, which would split Ba 5p."], "caution": "The crystal's structure or ground state is in some doubt; see the notes after the results.", "structure": {"cell": {"a": 7.018}, "sites": [["Ba", "4a", 0.1057, 0.1057, 0.1057], ["Al", "4a", 0.4109, 0.4109, 0.4109], ["Ge", "4a", 0.8241, 0.8241, 0.8241]], "relaxed_in": "r²SCAN", "starting_structure": "a calculated one from the Alexandria database"}, "values": {"filled_shells": {"Ba 5p": {"electrons_per_atom": 6.0, "centre_eV": -14.04, "lower_mark_eV": -14.3, "upper_mark_eV": -13.6}, "Al 3p": {"electrons_per_atom": 2.3, "centre_eV": -3.13, "lower_mark_eV": -9.6, "upper_mark_eV": -0.5}, "Ge 4s": {"electrons_per_atom": 1.4, "centre_eV": -8.68, "lower_mark_eV": -9.6, "upper_mark_eV": -4.0}, "Ge 4p": {"electrons_per_atom": 3.5, "centre_eV": -2.6, "lower_mark_eV": -5.7, "upper_mark_eV": -1.0}}, "states_at_the_fermi_level_per_eV_per_atom": 0.17, "mean_states_per_eV_per_atom_in_ranges_from_the_fermi_level": {"−1.5 to 0 eV": 0.47, "−0.3 to 0 eV": 0.21, "0 to 0.3 eV": 0.34, "0 to 1.5 eV": 0.48}, "shares_at_the_fermi_level_percent": {"Al 3p": 41, "Ba 5d": 30, "Ge 4p": 14, "Ge 4s": 2, "the rest": 13}, "states_at_the_fermi_level_per_eV_per_atom_of_its_element": {"Ba 5d": 0.15, "Al 3p": 0.21, "Ge 4s": 0.012, "Ge 4p": 0.069}}, "ground_state": {"method": "r²SCAN", "program": "our DFT code", "energy_above_hull_meV_per_atom": 84, "magnetic_order": "antiferromagnetic"}, "notes_on_the_results": {"notes": ["Within 1.5 eV of the Fermi level the density of states, per eV and atom and averaged over about 0.1 eV, is highest (0.96) at −1.30 eV. It stays above half of that from −1.78 to −1.07 eV, which reaches beyond those 1.5 eV. Within 1.5 eV of the Fermi level it is lowest (0.16) at −0.05 eV.", "The remaining notes are on the crystal's structure and ground state.", "The crystal lies 84 meV per atom above another structure of this formula, one built by analogy with a form of BaGaGe, in space group P6_3/mmc.", "Another structure of this formula, one from the Materials Project in space group P-6m2, lies 82 meV per atom below the crystal.", "Only some starts reach its moments, and DFT often gives such a metal moments that the real one lacks, so this one's may not be real.", "In its magnetic order, a distortion strains the crystal by up to 0.4% and shifts atoms by up to 0.02 Å, which is averaged out in the structure that is given."]}, "run_times": {"this_property": ["Our DFT code, r²SCAN single point with density of states, 2 runs (24 atoms, 75 k-points, 500-point k-mesh for the density of states, spin-polarised): 6.0 to 14 min each on 16 vCPUs.", "Of these, the runs added for the analysis of the shells (methods run: r²SCAN) used 95 vCPU-minutes.", "Of these, the runs added for the analysis of the Fermi level (methods run: r²SCAN) used 3.8 vCPU-hours.", "A calculation may also rest on runs that weren't added for it."]}}